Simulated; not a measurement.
{"formula": "BaPd2Ag", "space_group": "R-3m", "property": "optical response and colour of a metal", "method": {"name": "r²SCAN", "program": "dft", "known_error": "In our tests on 21 metals, its reflectance near 633 nm missed the measured one by 4 percentage points in the median, but by 19 to 28 in copper, TiN and AuAl₂, and in an earlier test by 38 in VN."}, "notes": ["The spectrum is that of independent particles, without local fields or spin–orbit coupling. The free electrons' damping isn't calculated, but taken as 0.1 eV. The transitions between bands are smeared by 0.1 eV, and their lifetimes, which would smooth peaks and dips, are left out.", "A reflectance is a flat surface's at normal incidence, and the colour is that of its mirror reflection in daylight. They and ε are means over polarisations. The film is free-standing and has that mean ε, and the sunlight is AM1.5G. The sphere is far smaller than the wavelength, and a value for a range is a mean over photon energy. The dip is the lowest clear local minimum from 390 to 750 nm, and its place is only rough.", "r²SCAN puts the filled d bands of Ag too high, so any transitions from them begin too low, in a true metal by some tenths of an eV.", "The lowest plasmon is taken as the first energy at which ε₁ rises through zero with an ε₂ under 2, or under 5 if that zero is sharp. The strongest peak of energy loss can lie far higher."], "structure": {"cell": {"a": 4.671, "c": 15.827}, "sites": [["Ba", "3a", 0, 0, 0], ["Pd", "6c", 0, 0, 0.1892], ["Ag", "3b", 0, 0, 0.5]], "relaxed_in": "r²SCAN", "starting_structure": "a calculated one from the Alexandria database"}, "values": {"unscreened_plasma_energy_of_free_electrons_eV": 5.12, "least_unscreened_plasma_energy_over_polarisations_eV": 2.63, "polarisation_of_plasmon_and_onset": "across c", "lowest_plasmon_eV": 6.14, "interband_onset_eV": null, "reflectance_percent": {"450 nm": 43, "550 nm": 40, "633 nm": 48, "650 nm": 49}, "permittivity_at_633_nm": {"ε1": 0.95, "ε2": 8.1}, "dip_in_reflectance": {"wavelength_nm": 550, "reflectance_percent": 40}, "interband_ε2": {"0.5 eV": 1.5, "0.75 eV": 1.1, "1 eV": 5.2, "1.25 eV": 7.7, "1.5 eV": 8.6, "2 eV": 7.6, "3 eV": 8.5, "5 eV": 4.4}, "colour_CIELAB": {"L*": 71, "a*": 5, "b*": -1, "C*": 5}, "sunlight_absorbed_by_an_opaque_piece_percent": 48, "daylight_through_a_10_nm_film_percent": 44, "width_of_hyperbolic_range_eV": 0.4, "absorption_of_a_small_sphere_in_water_um2_per_um3": {"400 to 700 nm": 22, "700 to 1350 nm": 7.2}, "mean_interband_ε2_from_800_to_2500_nm": 4.9}, "ground_state": {"method": "r²SCAN", "program": "dft", "energy_above_hull_meV_per_atom": 87, "magnetic_order": "none"}, "notes_on_the_results": {"notes": ["The free electrons' plasma energy is 5.12 eV (6.0 across c and 2.6 along c). The plasmon is given for light polarised across c, where the crystal conducts best. With the transitions between bands, the lowest plasmon lies at 6.14 eV, where that polarisation's ε₁ rises through zero and ε₂, with the free electrons' part, is 1.6. By axis, the lowest plasmons are: 6.14 eV across c and 0.74 eV along c.", "Up to 8 eV, the mean ε₂ of the transitions between bands has local peaks of 9.0 at 1.6 eV, 9.7 at 2.4 eV and 8.0 at 4.2 eV. For light polarised across c, the ε₂ of the transitions between bands is already over 1 at 0.3 eV, the lowest energy that is looked at, so no onset is given. A clear window, in which it stays under 1 just above the plasmon, is looked for only where the plasmon lies under 5 eV.", "At 633 nm, by axis, ε is −4.8 + 8.5i across c and 12 + 7.2i along c. Depending on the polarisation, it reflects 55% across c and 36% along c, a contrast of 19 points.", "The absorption of a small sphere of it in water has no strong, clear peak between 0.5 and 5 eV, but rises to 81 μm² per μm³ by 5 eV. The sphere's plasmon needs ε₁ near −3.5 and a small ε₂.", "From 0.80 eV to 1.20 eV the crystal is hyperbolic: ε₁ is negative for one polarisation and positive for another, and in both larger in size than ε₂. The loss matters least at 0.90 eV, where ε is −27 + 8.9i across c and 4.7 + 1.5i along c. Its lower end is set by the positive ε₁, and just beyond it ε is 1.6 + 1.7i along c. Its upper end is set by the negative ε₁, and just beyond it ε is −12 + 12i across c."]}, "run_times": {"this_property": ["r²SCAN single point with independent-particle optics (4 atoms, 675 k-points, 78 bands, k·p interpolation between the k-points): 36 s on 4 vCPUs (AMD EPYC)."]}}